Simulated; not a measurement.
{"formula": "BaZnF4", "space_group": "Cmc2_1", "property": "point defect", "of": {"defect": "Li on Zn's site"}, "method": {"name": "HSE06 supercell at one k-point, with the atoms held where r²SCAN left them after a search in PBEsol, and corrected for its size", "program": "VASP 6.6.1, with our DFT code for the band gap and the permittivities, and pydefect 0.10.1 for the correction", "known_error": "Only two deep acceptors' levels were checked, which were 0.06 and 0.13 eV deeper than measured; it binds localised holes less deeply than our study in r²SCAN, by up to 2 eV in the widest gaps."}, "notes": ["Charges from +1 to −1 were calculated, in a supercell of 48 atoms whose images lie 9.5 Å apart. There, at one mean-value k-point, away from Γ, VASP relaxed nine defect structures with PBEsol, and then, with r²SCAN, the best at each charge that the defect held. A relaxation stops, often at its first step in the second functional, once it is predicted to gain under 4 meV more in the first or 8 meV in the second, and that gain is counted. One that runs out of steps may have up to 50 meV left. The size correction (after Kumagai and Oba) uses a static permittivity of 9.7 to 16.3 by axis.", "Only the nearest neighbours are listed, so longer bonds may be left out.", "The remaining notes are on the crystal's structure and ground state.", "The gap of a halide in r²SCAN is typically 25 to 35% too narrow, by our tests."], "caution": "Some of these results are doubtful; see the notes after them.", "structure": {"cell": {"a": 4.212, "b": 14.497, "c": 5.823}, "sites": [["Ba", "4a", 0, 0.1463, 0], ["Zn", "4a", 0, 0.4122, 0.0375], ["F", "4a", 0, 0.0777, 0.5483], ["F", "4a", 0, 0.3012, 0.2394], ["F", "4a", 0, 0.3312, 0.767], ["F", "4a", 0, 0.4718, 0.3615]], "relaxed_in": "r²SCAN", "starting_structure": "a measured one from the Crystallography Open Database"}, "values": {"host_band_gap_eV": 7.14, "stable_charges": [0, -1], "further_charges_may_be_stable": true, "transition_levels": [{"charges": "0/-1", "above_valence_band_eV": null, "below_conduction_band_eV": null}]}, "ground_state": {"method": "r²SCAN", "program": "our DFT code", "energy_above_hull_meV_per_atom": 2, "magnetic_order": "none"}, "notes_on_the_results": {"notes": ["VASP then ran HSE06 on two of the defect's structures and on the perfect cell, with the atoms held. Those are the states that were stable in r²SCAN or might become so, and the hybrid hasn't tested any other charge. The valence-band top is the perfect cell's highest level, moved by r²SCAN's step from its k-point to the true top, and the gap of 7.1 eV is HSE06's by our DFT code.", "As the Fermi level rises through the gap, the defect's charge goes from 0 to −1. (0/−1) isn't settled: at a charge of 0, the study in r²SCAN, with self-interaction taken out, traps its hole, and the hybrid binds it less than that study does, and by under 0.6 eV if at all, on a structure from that study. It isn't known whether the defect can turn positive.", "Counting from the valence-band top, the study from r²SCAN's energies, in the same gap, has (0/−1) at 1.84 eV. That study's energy at a charge of 0 isn't plain r²SCAN's, whose self-interaction tends to spread a carrier. The trapped hole's energy is taken from its orbital, as calculated in the same structure without that carrier.", "At a charge of −1, it has 5 F at 1.93 to 2.08 Å, where Zn had 6 F at 1.96 to 2.11 Å (of which 1 F is now 2.46 Å away).", "With self-interaction taken out, the study in r²SCAN traps a hole 1.84 eV from the valence-band top, at a charge of 0. Methods can differ by half an eV or more on such a carrier, even on one structure.", "These further numbers aren't settled. A state at a charge of 0 isn't counted, since a carrier is bound less than in r²SCAN with its self-interaction taken out. If it is counted, then by HSE06's own states, at 0 and −1, (0/−1) lies 0.31 eV above the valence-band top. The energy of so spread a hole depends on the cell. At its one k-point, the perfect crystal's highest filled level lies 0.07 eV below the valence-band top, and the hole gains up to 0.18 eV by exchange with itself.", "No starting structure put a second hole into the first one's distortion, so a state with two may lie lower than any here, which would deepen its level or add one.", "HSE06 often makes so wide a gap too narrow, by a few tenths of an eV or, in the widest, by over 2 eV, so levels may lie further from one edge or both than is given, and one just inside the true gap may be missed."]}, "run_times": {"this_property": ["Our DFT code, r²SCAN single point (12 atoms, 48 k-points): 11 s on 4 vCPUs (AMD EPYC).", "Our DFT code, HSE06 single point with band energies (12 atoms, 36 k-points, bands at 3 k-points): 51 s on 16 vCPUs (AMD EPYC).", "Our DFT code, r²SCAN single point with band energies (12 atoms, 135 k-points, bands at 4 k-points): 13 s on 4 vCPUs (AMD EPYC).", "Our DFT code, r²SCAN DFPT Γ-point phonons, permittivity and Born charges with their ground state (12 atoms, 48 k-points, further k-points of its own for the field's response): 24 s on 16 vCPUs (AMD EPYC).", "pydefect, finite-size charge corrections, 22 runs: 2 to 3 s each on 4 vCPUs (AMD EPYC), summing to 48 s.", "Its runs, timed or not, include those on the perfect crystal, and the semilocal search for the defect's structures."]}}